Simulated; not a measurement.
{"film": "amorphous InGaZnO₄ of low density (5.53 g/cm³)", "defect": "one H in an oxygen vacancy", "method": "Plane-wave PAW DFT in VASP 6.6.1, with the potentials In_d, Ga_d_GW, Zn, O and H, at 450 eV, in a periodic amorphous cell of about 72 metal atoms, made self-consistent at the one k-point (¼, ¼, ¼). Each run begins with a rough one in PBEsol, which in a charged cell gives a BRMIX warning, as it starts from neutral atoms. Every run is a single point at a structure that r²SCAN relaxed in our DFT code, in a cell that a learned potential had quenched. A defect's structure is a minimum from a search about one site. It needn't be the lowest there, nor its charge the stable one. The cell has one defect for about 100 O, and a uniform background cancels any charge. Its O are matched to the perfect film's by the least movement, which also names any vacant site, and a distance from the defect is from the nearest of that site and its H. r²SCAN and LAK are meta-GGAs, and HSE06 is a screened hybrid. A hyperfine coupling, as ESR or ENDOR sees it, is between the cell's one unpaired electron and a nucleus, with the atoms at rest, scalar relativity and no spin–orbit coupling. It has an isotropic (Fermi contact) part and a dipolar one, and its principal values include both. The core's polarisation is included for O, and left out for the metals. The nuclear g-factors are 5.586 for ¹H, −0.758 for ¹⁷O, 1.231 for ¹¹⁵In, 1.344 for ⁶⁹Ga and 0.350 for ⁶⁷Zn, from PySCF's table. An atom's spin is that within its own sphere, so the atoms' spins add up to less than one, and H's small sphere holds only about 37% of a neutral H atom's. The spread is the share of the atoms over which the spin lies, by the participation ratio of their spins' sizes. The pattern's standard deviation is that in field of all the ESR lines together, resolved splittings included, from the couplings of all the cell's In, Ga and H, taken as those isotopes, over all directions, at a g of 2 and in a much greater field. It isn't one line's width, and where one nucleus gives most of it, ESR may see separate lines. In, Ga and Zn count as bonded to O within 2.65, 2.35 and 2.5 Å, and to H within 2.45, 2.2 and 2.25, and H to O within 1.3.", "film's_making": "The film is modelled by 8 cubic, periodic and stoichiometric cells of 168 atoms, with no surface and no hydrogen of their own. A learned potential cooled each from a melt, at 10 K/ps from 1,900 to 700 K, in a swollen box that it then released, which left it less dense, with wider voids. r²SCAN relaxed the cells to zero pressure, though a cube keeps a shear stress of about 1 GPa, and aged them: it put a vacancy (neutral, and +2) or a proton at each O, or a hydride beside each metal atom, relaxed, undid that and relaxed again, and kept any form that was over 0.04 eV lower with no O–O or metal–metal bond. A wider search can still find lower ones. A sputtered or ALD film isn't made so, and its structure may differ.", "known_errors": "Such a form is almost never the stable one, and many sites have none. Of about 2,100, 99% lay over the mean of the two neighbouring charges in HSE06, and a neutral H atom by 1.7 to 3.2 eV. In eight small radicals in r²SCAN, each element's largest principal values were on average within 3% of those of PySCF with all electrons. In another, whose spin lies in a p orbital of O, r²SCAN's isotropic part there was 50% too large, and HSE06's 4%. At a Zn with spin in its d shell, the core's term that is left out can exceed the isotropic coupling. In six defects' cells in r²SCAN, four k-points moved the largest isotropic coupling by at most 3%, though in three the gap closed, so a larger cell, which wasn't tried, might not hold the electron so. LAK's and HSE06's values are at r²SCAN's structure, and would differ at their own. No second code has repeated a film.", "lab_check": "Against the largest principal values at ten nuclei, of interstitial Zn in ZnSe, H in CaF₂, muonium in MgO and the radicals ZnH, GaO and InO, HSE06's median miss was 5%, with eight within 30%, which passes our bars of 15% and three quarters. r²SCAN's was 5%, and LAK's 6%. But the only Ga and In among them, in GaO and InO, were 46 and 68% too small in HSE06, 30 and 44% in r²SCAN, and 10 and 12% in LAK. We found no measured coupling of a vacancy, or in a film.", "series": "Hyperfine couplings: single H atoms in oxygen vacancies in amorphous InGaZnO₄ of low density (5.53 g/cm³)", "cell": {"name": "cell 2, site 81", "atoms_with_no_defect": "In24 Ga24 Zn24 O96", "side_Å": 12.94, "film's_density_g/cm³": 5.53}, "charge": "0", "hydrogen_is": "H on metal", "metals_about_the_vacant_site_in_the_perfect_film": "In2Ga", "atoms_within_4_Å_of_the_defect_or_described_below,_by_their_numbers_in_this_cell,_xyz_in_Å": "the vacant site: 0.21 0.73 -1.47; H 167: 0.00 0.00 0.00; In 6: -0.05 1.43 -3.02; Zn 62: -1.07 0.83 1.22; In 15: -1.28 -0.70 -1.14; O 129: 2.12 0.79 0.57; O 123: -2.52 0.56 0.02; O 94: -0.82 -2.53 -0.06; O 136: -1.30 2.91 -2.20; O 138: -0.19 0.36 2.84; O 77: -0.37 2.71 0.95; Ga 35: 1.44 2.52 0.51; Zn 50: 1.63 -0.13 2.45; O 93: -0.57 -1.78 -2.85; O 91: 1.98 -1.63 -1.98; O 86: 1.55 2.71 -3.44; Ga 39: 1.09 -1.40 -3.59; O 122: 0.93 0.10 -4.63; In 3: 3.19 -0.49 -0.73; O 151: -2.01 0.97 -3.97; Zn 67: 0.82 -3.01 -1.25; O 163: 1.79 3.73 -0.80; O 107: 1.72 -2.03 2.60; In 18: 0.21 -3.26 1.88; In 14: -1.67 3.94 -0.40; Ga 41: -2.98 2.55 -2.90; In 7: 1.79 2.42 -5.43; Zn 58: 1.05 -0.38 6.31", "about_this_form": ["In r²SCAN this form's highest filled level lies over the conduction edge or within 0.3 eV of it, so in a larger cell the band may take its electrons."], "electrons": "one more than O²⁻, OH⁻, H⁻ and H₂ need", "spin's_spread": {"r²SCAN": 0.038, "LAK": 0.035, "HSE06": 0.032}, "atom_with_the_most_spin_in_its_sphere": {"r²SCAN": "In 6", "LAK": "In 6", "HSE06": "In 6"}, "nuclei,_which_are_any_H_and_the_atoms_with_the_most_spin_or_contact_density": [{"nucleus": "¹H of atom 167", "neighbours_(and_how_many_O_each_metal_has)": "Zn at 1.82 Å (3 O), In at 1.85 Å (4 O); nearest O at 2.33 and 2.58 Å", "spin_in_s,_p_and_d": {"r²SCAN": "0.045 0.000 0.000", "LAK": "0.042 0.000 0.000", "HSE06": "0.040 0.000 0.000"}, "isotropic_coupling_MHz": {"r²SCAN": 177, "LAK": 166, "HSE06": 155}, "principal_values_MHz": {"r²SCAN": [174, 175, 181], "LAK": [163, 165, 171], "HSE06": [152, 153, 160]}}, {"nucleus": "¹¹⁵In of atom 6", "neighbours": "O at 2.09, 2.10, 2.23 and 2.31 Å; nearest metal In at 3.10 Å", "from_the_defect_Å": 1.72, "in_the_perfect_film": "O at 2.06, 2.11, 2.11, 2.17, 2.26 and 2.60 Å; nearest metal Ga at 3.02 Å", "moved_from_there_Å": 0.4, "spin_in_s,_p_and_d": {"r²SCAN": "0.140 0.087 0.005", "LAK": "0.150 0.098 0.002", "HSE06": "0.165 0.088 0.008"}, "isotropic_coupling_MHz": {"r²SCAN": 4449, "LAK": 4535, "HSE06": 4684}, "principal_values_MHz": {"r²SCAN": [4356, 4360, 4631], "LAK": [4431, 4436, 4738], "HSE06": [4585, 4588, 4880]}}, {"nucleus": "¹⁷O of atom 136", "neighbours_(and_how_many_O_each_metal_has)": "Ga at 1.85 Å (5 O), In at 2.10 Å (4 O), In at 2.11 Å (5 O)", "from_the_defect_Å": 2.75, "in_the_perfect_film": "Ga at 1.83 Å (5 O), In at 2.11 Å (6 O), In at 2.13 Å (5 O)", "moved_from_there_Å": 0.23, "spin_in_s,_p_and_d": {"r²SCAN": "0.006 0.054 0.000", "LAK": "0.006 0.057 0.000", "HSE06": "0.006 0.054 0.000"}, "isotropic_coupling_MHz": {"r²SCAN": -49.0, "LAK": -50.6, "HSE06": -49.4}, "principal_values_MHz": {"r²SCAN": [-38.4, -38.5, -70.2], "LAK": [-40.1, -40.4, -71.3], "HSE06": [-38.4, -38.6, -71.1]}}, {"nucleus": "¹⁷O of atom 122", "neighbours_(and_how_many_O_each_metal_has)": "Ga at 1.83 Å (4 O), Zn at 2.05 Å (4 O), In at 2.31 Å (4 O), In at 2.60 Å (6 O)", "from_the_defect_Å": 3.31, "in_the_perfect_film": "Ga at 1.82 Å (4 O), Zn at 2.02 Å (4 O), In at 2.26 Å (6 O)", "moved_from_there_Å": 0.09, "spin_in_s,_p_and_d": {"r²SCAN": "0.006 0.040 0.000", "LAK": "0.006 0.043 0.000", "HSE06": "0.006 0.040 0.000"}, "isotropic_coupling_MHz": {"r²SCAN": -55.2, "LAK": -53.2, "HSE06": -56.4}, "principal_values_MHz": {"r²SCAN": [-47.1, -47.3, -71.3], "LAK": [-45.2, -45.6, -68.9], "HSE06": [-48.0, -48.1, -73.3]}}, {"nucleus": "¹¹⁵In of atom 15", "neighbours": "O at 2.11, 2.14, 2.18 and 2.24 Å; H at 1.85 Å; nearest metal Zn at 2.82 Å", "from_the_defect_Å": 1.85, "in_the_perfect_film": "O at 2.06, 2.10, 2.11, 2.17 and 2.23 Å; nearest metal Zn at 3.05 Å", "moved_from_there_Å": 0.07, "spin_in_s,_p_and_d": {"r²SCAN": "0.000 0.019 0.013", "LAK": "-0.002 0.020 0.013", "HSE06": "0.002 0.022 0.013"}, "isotropic_coupling_MHz": {"r²SCAN": -4.4, "LAK": -39.9, "HSE06": 22.3}, "principal_values_MHz": {"r²SCAN": [-30.3, -38.7, 55.9], "LAK": [26.1, -68.5, -77.3], "HSE06": [-6.7, -14.6, 88.3]}}, {"nucleus": "⁶⁷Zn of atom 58", "neighbours": "O at 1.96, 1.97, 2.04 and 2.05 Å; nearest metal In at 3.13 Å", "from_the_defect_Å": 5.34, "in_the_perfect_film": "O at 1.96, 1.96, 2.02 and 2.06 Å; nearest metal In at 3.14 Å", "moved_from_there_Å": 0.15, "spin_in_s,_p_and_d": {"r²SCAN": "0.004 0.003 0.002", "LAK": "0.003 0.003 0.002", "HSE06": "0.003 0.003 0.001"}, "isotropic_coupling_MHz": {"r²SCAN": 17.4, "LAK": 14.6, "HSE06": 14.8}, "principal_values_MHz": {"r²SCAN": [16.5, 16.8, 18.9], "LAK": [13.6, 14.0, 16.2], "HSE06": [14.0, 14.2, 16.2]}}, {"nucleus": "¹¹⁵In of atom 7", "neighbours": "O at 2.03, 2.05, 2.22, 2.26, 2.27 and 2.60 Å; nearest metal Zn at 3.13 Å", "from_the_defect_Å": 4.59, "in_the_perfect_film": "O at 2.01, 2.05, 2.17, 2.23 and 2.35 Å; nearest metal In at 3.07 Å", "moved_from_there_Å": 0.2, "spin_in_s,_p_and_d": {"r²SCAN": "0.003 0.000 0.000", "LAK": "0.002 0.000 0.000", "HSE06": "0.002 0.000 0.000"}, "isotropic_coupling_MHz": {"r²SCAN": 89.4, "LAK": 67.0, "HSE06": 69.8}, "principal_values_MHz": {"r²SCAN": [88.7, 89.1, 90.5], "LAK": [66.1, 66.6, 68.3], "HSE06": [69.0, 69.4, 71.0]}}], "ESR_pattern's_standard_deviation_mT": {"whole": {"r²SCAN": 456.8, "LAK": 465.7, "HSE06": 481.0}, "without_the_nucleus_that_adds_most": {"r²SCAN": 12.3, "LAK": 10.5, "HSE06": 10.1}}, "run_times": ["r²SCAN single point with spin, and hyperfine couplings, in VASP (168 atoms): 1,631 s on 16 vCPUs (AMD EPYC).", "LAK single point with spin, and hyperfine couplings, in VASP (168 atoms): 2,367 s on 16 vCPUs (AMD EPYC).", "HSE06 single point with spin, and hyperfine couplings, in VASP (168 atoms): 4,809 s on 32 vCPUs (AMD EPYC)."]}